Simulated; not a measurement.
{"formula": "SrAl4O7", "space_group": "C2/c", "property": "Raman spectrum", "method": {"name": "harmonic modes at Γ, from force constants, Born charges and Raman tensors by perturbation theory in r²SCAN, with Placzek's formula for a powder's areas at 532 nm and 300 K, off resonance", "program": "The DFT code, with our own scripts for the modes, their symmetries and their areas", "known_error": "In our tests on 40 insulators, half of 110 measured Raman lines were met within 1.4%, and nine in ten within 7%; the line of largest area was the one that is measured strongest in 8 of 10 crystals (whose spectra we took from memory), and no efficiency was set against a measured one."}, "notes": ["Strongest means of largest area. Widths aren't calculated, and a narrow line may stand taller.", "Only a few kinds of bond are examined in naming a mode's motion, so it may also stretch others.", "The remaining notes are on the crystal's structure and ground state.", "The gap in r²SCAN is typically 20 to 30% too narrow, by our tests."], "values": {"lines_allowed_by_symmetry": 36, "strongest_line_cm-1": 398, "strongest_line_percent_of_area": 20, "strongest_line_efficiency_1e-9_per_cm_per_sr": 10, "total_efficiency_1e-9_per_cm_per_sr": 49, "lines": [{"frequency_cm-1": 100, "symmetry": "Bg", "area_percent_of_strongest": 3, "kinetic_energy_and_motion": "Sr 47%, O 39%"}, {"frequency_cm-1": 108, "symmetry": "Bg", "area_percent_of_strongest": 8, "kinetic_energy_and_motion": "Sr 87%"}, {"frequency_cm-1": 118, "symmetry": "Ag", "area_percent_of_strongest": 11, "kinetic_energy_and_motion": "Sr 75%, O 15%"}, {"frequency_cm-1": 129, "symmetry": "Ag", "area_percent_of_strongest": 12, "kinetic_energy_and_motion": "Al 48%, O 45%"}, {"frequency_cm-1": 160, "symmetry": "Bg", "area_percent_of_strongest": 4, "kinetic_energy_and_motion": "Sr 53%, O 34%"}, {"frequency_cm-1": 171, "symmetry": "Ag", "area_percent_of_strongest": 21, "kinetic_energy_and_motion": "O 62%, Al 37%"}, {"frequency_cm-1": 191, "symmetry": "Bg", "area_percent_of_strongest": 21, "kinetic_energy_and_motion": "Al 50%, O 46%"}, {"frequency_cm-1": 195, "symmetry": "Ag", "area_percent_of_strongest": 10, "kinetic_energy_and_motion": "O 71%, Al 29%"}, {"frequency_cm-1": 218, "symmetry": "Bg", "area_percent_of_strongest": "<1", "kinetic_energy_and_motion": "O 64%, Al 36%"}, {"frequency_cm-1": 239, "symmetry": "Ag", "area_percent_of_strongest": 42, "kinetic_energy_and_motion": "O 47%, Al 45%"}, {"frequency_cm-1": 242, "symmetry": "Bg", "area_percent_of_strongest": "<1", "kinetic_energy_and_motion": "O 69%, Al 27%"}, {"frequency_cm-1": 262, "symmetry": "Ag", "area_percent_of_strongest": 24, "kinetic_energy_and_motion": "O 61%, Al 35%"}, {"frequency_cm-1": 289, "symmetry": "Ag", "area_percent_of_strongest": 33, "kinetic_energy_and_motion": "O 78%, Al 19%"}, {"frequency_cm-1": 310, "symmetry": "Bg", "area_percent_of_strongest": "<1", "kinetic_energy_and_motion": "O 63%, Al 36%"}, {"frequency_cm-1": 342, "symmetry": "Bg", "area_percent_of_strongest": "<1", "kinetic_energy_and_motion": "O 74%, Al 26%"}, {"frequency_cm-1": 344, "symmetry": "Ag", "area_percent_of_strongest": 12, "kinetic_energy_and_motion": "O 78%, Al 22%"}, {"frequency_cm-1": 390, "symmetry": "Bg", "area_percent_of_strongest": 1, "kinetic_energy_and_motion": "O 62%, Al 37%"}, {"frequency_cm-1": 398, "symmetry": "Ag", "area_percent_of_strongest": 100, "kinetic_energy_and_motion": "O 73%, Al 27%"}, {"frequency_cm-1": 398, "symmetry": "Bg", "area_percent_of_strongest": 3, "kinetic_energy_and_motion": "O 71%, Al 27%"}, {"frequency_cm-1": 432, "symmetry": "Bg", "area_percent_of_strongest": "<1", "kinetic_energy_and_motion": "O 71%, Al 29%"}, {"frequency_cm-1": 435, "symmetry": "Ag", "area_percent_of_strongest": 32, "kinetic_energy_and_motion": "O 63%, Al 36%"}, {"frequency_cm-1": 561, "symmetry": "Bg", "area_percent_of_strongest": "<1", "kinetic_energy_and_motion": "Al 61%, O 39%"}, {"frequency_cm-1": 566, "symmetry": "Ag", "area_percent_of_strongest": 7, "kinetic_energy_and_motion": "O 62%, Al 38%"}, {"frequency_cm-1": 616, "symmetry": "Bg", "area_percent_of_strongest": 5, "kinetic_energy_and_motion": "Al 60%, O 40%"}, {"frequency_cm-1": 651, "symmetry": "Ag", "area_percent_of_strongest": 5, "kinetic_energy_and_motion": "Al 75%, O 25%; stretches Al–O"}, {"frequency_cm-1": 658, "symmetry": "Bg", "area_percent_of_strongest": 1, "kinetic_energy_and_motion": "Al 69%, O 31%; stretches Al–O"}, {"frequency_cm-1": 665, "symmetry": "Ag", "area_percent_of_strongest": 51, "kinetic_energy_and_motion": "Al 63%, O 37%; stretches Al–O"}, {"frequency_cm-1": 680, "symmetry": "Ag", "area_percent_of_strongest": 30, "kinetic_energy_and_motion": "O 65%, Al 35%; stretches Al–O"}, {"frequency_cm-1": 708, "symmetry": "Bg", "area_percent_of_strongest": 6, "kinetic_energy_and_motion": "O 79%, Al 21%; stretches Al–O"}, {"frequency_cm-1": 750, "symmetry": "Bg", "area_percent_of_strongest": 11, "kinetic_energy_and_motion": "O 75%, Al 25%; stretches Al–O"}, {"frequency_cm-1": 787, "symmetry": "Ag", "area_percent_of_strongest": 13, "kinetic_energy_and_motion": "O 71%, Al 29%; stretches Al–O"}, {"frequency_cm-1": 825, "symmetry": "Ag", "area_percent_of_strongest": 7, "kinetic_energy_and_motion": "O 72%, Al 28%; stretches Al–O"}, {"frequency_cm-1": 846, "symmetry": "Bg", "area_percent_of_strongest": 2, "kinetic_energy_and_motion": "O 82%, Al 18%; stretches Al–O"}, {"frequency_cm-1": 869, "symmetry": "Bg", "area_percent_of_strongest": "<1", "kinetic_energy_and_motion": "O 76%, Al 24%; stretches Al–O"}, {"frequency_cm-1": 923, "symmetry": "Bg", "area_percent_of_strongest": 6, "kinetic_energy_and_motion": "O 77%, Al 23%; stretches Al–O"}, {"frequency_cm-1": 956, "symmetry": "Ag", "area_percent_of_strongest": 4, "kinetic_energy_and_motion": "O 75%, Al 24%; stretches Al–O"}], "optical_modes_by_where_symmetry_allows_them": {"Raman": "17Ag + 19Bg", "infrared": "16Au + 17Bu"}, "mean_electronic_permittivity": 2.66}, "structure": {"cell": {"a": 13.059, "b": 9.03, "c": 5.549, "beta": 106.18}, "sites": [["Sr", "4e", 0, 0.1894, 0.25], ["Al", "8f", 0.1215, 0.4402, 0.7654], ["Al", "8f", 0.1685, 0.0867, 0.7942], ["O", "4e", 0, 0.475, 0.25], ["O", "8f", 0.119, 0.0377, 0.045], ["O", "8f", 0.1249, 0.259, 0.6704], ["O", "8f", 0.1903, 0.445, 0.0971]], "relaxed_in": "r²SCAN", "starting_structure": "a measured one from the Crystallography Open Database"}, "ground_state": {"method": "r²SCAN", "program": "dft", "energy_above_hull_meV_per_atom": 13, "magnetic_order": "none"}, "notes_on_the_results": {"notes": ["In the vibration at 398 cm⁻¹, with the largest move of an atom taken as 0.1 Å, the first-order changes of length include +0.01 to +0.03 Å for Al–O (1.72 to 1.81 Å long, and changing most at 1.81) and −0.10 to 0.00 Å for Sr–O (2.53 to 2.81 Å long, and changing most at 2.58).", "A separate calculation of its harmonic spectrum, by frozen waves, found no imaginary mode at its own wavevectors."]}, "run_times": {"this_property": ["r²SCAN DFPT Γ-point phonons, permittivity and Born charges with their ground state (24 atoms, 32 k-points, further k-points of its own for the field's response): 2.1 min on 4 vCPUs (Intel Xeon 6975P-C).", "r²SCAN DFPT Raman tensors and χ⁽²⁾ with their ground state (24 atoms, 12 k-points, 80-point k-mesh for the density and further k-points of its own for the field's response): 58 s on 16 vCPUs (AMD EPYC).", "Together these used 24 vCPU-minutes."]}}